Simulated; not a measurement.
{"formula": "RuCuZn3", "space_group": "Cmcm", "property": "optical response and colour of a metal", "method": {"name": "r²SCAN", "program": "dft", "known_error": "In our tests on 21 metals, its reflectance near 633 nm missed the measured one by 4 percentage points in the median, but by 19 to 28 in copper, TiN and AuAl₂, and in an earlier test by 38 in VN."}, "notes": ["The spectrum is that of independent particles, without local fields or spin–orbit coupling. The free electrons' damping isn't calculated, but taken as 0.1 eV. The transitions between bands are smeared by 0.1 eV, and their lifetimes, which would smooth peaks and dips, are left out.", "A reflectance is a flat surface's at normal incidence, and the colour is that of its mirror reflection in daylight. They and ε are means over polarisations. The film is free-standing and has that mean ε, and the sunlight is AM1.5G. The sphere is far smaller than the wavelength, and a value for a range is a mean over photon energy.", "r²SCAN puts the filled d bands of Cu too high, so any transitions from them begin too low, in a true metal by some tenths of an eV.", "The lowest plasmon is taken as the first energy at which ε₁ rises through zero with an ε₂ under 2, or under 5 if that zero is sharp. The strongest peak of energy loss can lie far higher. Over 8 eV ε₁ often grazes zero, so the plasmon can be many eV wide, and another zero could have counted. Its energy hasn't been tested against measurement."], "structure": {"cell": {"a": 4.145, "b": 15.31, "c": 4.141}, "sites": [["Ru", "4c", 0, 0.151, 0.25], ["Cu", "4c", 0, 0.3458, 0.25], ["Zn", "4c", 0, 0.5572, 0.25], ["Zn", "4c", 0, 0.7506, 0.25], ["Zn", "4c", 0, 0.9497, 0.25]], "relaxed_in": "r²SCAN", "starting_structure": "a calculated one from the Alexandria database"}, "values": {"unscreened_plasma_energy_of_free_electrons_eV": 4.39, "least_unscreened_plasma_energy_over_polarisations_eV": 4.0, "polarisation_of_plasmon_and_onset": "along c", "lowest_plasmon_eV": 14.03, "interband_onset_eV": null, "reflectance_percent": {"450 nm": 48, "550 nm": 49, "633 nm": 53, "650 nm": 54}, "permittivity_at_633_nm": {"ε1": -2.0, "ε2": 17}, "interband_ε2": {"0.5 eV": 64, "0.75 eV": 49, "1 eV": 34, "1.25 eV": 24, "1.5 eV": 21, "2 eV": 17, "3 eV": 13, "5 eV": 8.6}, "plasmonic_quality_−ε1/ε2_at_633_nm": 0.12, "colour_CIELAB": {"L*": 76, "a*": 3, "b*": 2, "C*": 4}, "sunlight_absorbed_by_an_opaque_piece_percent": 41, "daylight_through_a_10_nm_film_percent": 29, "width_of_hyperbolic_range_eV": 0.0, "absorption_of_a_small_sphere_in_water_um2_per_um3": {"400 to 700 nm": 17, "700 to 1350 nm": 6.0}, "mean_interband_ε2_from_800_to_2500_nm": 37}, "ground_state": {"method": "r²SCAN", "program": "dft", "energy_above_hull_meV_per_atom": 88, "magnetic_order": "none"}, "notes_on_the_results": {"notes": ["The free electrons' plasma energy is 4.39 eV (4.5 along a, 4.0 along b and 4.7 along c). The plasmon is given for light polarised along c, where the crystal conducts best. That polarisation's ε₁ first rises through zero at 2.01 eV, but with an ε₂ of 13 that is too damped to count as a plasmon. The lowest zero that is sharp, or has little loss, is the plasmon at 14.03 eV.", "For light polarised along c, the ε₂ of the transitions between bands is already over 1 at 0.3 eV, the lowest energy that is looked at, so no onset is given. A clear window, in which it stays under 1 just above the plasmon, is looked for only where the plasmon lies under 5 eV.", "At 633 nm, by axis, ε is −3.5 + 15i along a, −2.2 + 24i along b and −0.32 + 13i along c. Depending on the polarisation, it reflects 54% along a, 58% along b and 47% along c, a contrast of 12 points by the unrounded values.", "The absorption of a small sphere of it in water has no strong, clear peak between 0.5 and 5 eV, but rises to 53 μm² per μm³ by 5 eV. The sphere's plasmon needs ε₁ near −3.5 and a small ε₂.", "From 2.02 eV to 4.37 eV, ε₁ is negative for one polarisation and positive for another, and that is the widest of several such stretches. But to count as hyperbolic it has to be larger in size than ε₂ in both, and no such range is 0.05 eV wide. Within that stretch it comes nearest at 2.25 eV, where ε is −1.3 + 13i along a, −4.1 + 18i along b and 2.5 + 12i along c."]}, "run_times": {"this_property": ["r²SCAN single point with independent-particle optics (10 atoms, 448 k-points, 224-point k-mesh for the optics, 126 bands, k·p interpolation between the k-points): 2.9 min on 4 vCPUs (Intel Xeon)."]}}